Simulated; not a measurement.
{"formula": "Nb14WRh", "space_group": "Cmmm", "property": "relaxed structure and formation energy", "method": {"name": "r²SCAN", "program": "dft", "known_error": "On alloys and other crystals with few anions or none in our tests, it missed measured formation enthalpies by 0.05 eV per atom and volumes by 1.5% on average. Its competing phases and elements may have used any of our builds. Put on one zero, their energies agreed within 0.13 meV per atom in nine of ten, but about one magnetic run in fifty ended in another state."}, "notes": ["A learned potential took the relaxation's first steps, and DFT finished it. No distortion of lower symmetry was looked for, except any that an order of spins or orbitals brings, so the crystal may be unstable against one.", "The values with spin–orbit coupling rest on a further run, with no atom moved. All the others leave it out.", "The hull is built from a list of measured and predicted phases of these elements, in the same method. Most of those were relaxed by a learned potential and then loosely by DFT, which in a few left the potential's cell as it was.", "In our tests the cohesive energies of 22 transition metals missed by 0.4 eV per atom on average, and a compound carries its elements' errors in proportion.", "The states at the Fermi level are averaged over about 0.1 eV.", "A label such as Nb1 counts that element's sites, in the structure's order.", "The formation energy is relative to bcc Nb, bcc W and fcc Rh.", "Our list of phases has no other structure of this formula, so none was compared."], "structure": {"cell": {"a": 6.525, "b": 9.355, "c": 9.19}, "sites": [["Nb", "2a", 0, 0, 0], ["Nb", "2b", 0.5, 0, 0], ["Nb", "4e", 0.25, 0.25, 0], ["Nb", "4f", 0.25, 0.25, 0.5], ["Nb", "8n", 0, 0.2501, 0.2527], ["Nb", "8o", 0.2523, 0, 0.2575], ["W", "2c", 0.5, 0, 0.5], ["Rh", "2d", 0, 0, 0.5]], "relaxed_in": "r²SCAN", "before_relaxation": {"source": "a calculated one from the Alexandria database", "space_group": "Cmmm", "cell": {"a": 6.57, "b": 9.432, "c": 9.218}, "sites": [["Nb", "2a", 0, 0, 0], ["Nb", "2b", 0.5, 0, 0], ["Nb", "4e", 0.25, 0.25, 0], ["Nb", "4f", 0.25, 0.25, 0.5], ["Nb", "8n", 0, 0.2503, 0.2526], ["Nb", "8o", 0.2525, 0, 0.2565], ["W", "2c", 0.5, 0, 0.5], ["Rh", "2d", 0, 0, 0.5]]}}, "values": {"formation_energy_eV_per_atom": -0.084, "energy_above_hull_meV_per_atom": 13, "cohesive_energy_eV_per_atom": 6.55, "band_gap_eV": 0.0, "states_at_fermi_level_per_eV_per_atom": 0.95, "unenhanced_sommerfeld_coefficient_mJ_per_K2_per_mol_of_atoms": 2.25, "density_g_per_cm3": 9.4, "volume_Å3_per_atom": 17.53, "magnetic_order": "none", "formation_energy_with_spin_orbit_eV_per_atom": -0.082, "band_gap_with_spin_orbit_eV": 0.0, "states_at_fermi_level_with_spin_orbit_per_eV_per_atom": 0.96, "dimensions_of_bonding": 3, "is_polar": false, "nearest_neighbours_Å": {"Nb–W": 2.75, "Nb–Rh": 2.77, "Nb–Nb": 2.8}, "neighbours": {"Nb1, Nb2 and Nb3": "14 Nb (8 at 2.84 to 2.88 and 6 at 3.26 to 3.33 Å)", "Nb4": "10 Nb (4 at 2.80, 4 at 3.23 and 2 at 3.26 Å), 2 Rh at 2.85 Å and 2 W at 2.85 Å", "Nb5": "12 Nb (8 at 2.80 to 2.86 and 4 at 3.26 to 3.30 Å), 1 W at 3.26 Å and 1 Rh at 3.26 Å", "Nb6": "1 W at 2.75 Å, 1 Rh at 2.77 Å and 12 Nb (6 at 2.84 to 2.88 and 6 at 3.23 to 3.33 Å)", "W": "12 Nb (4 at 2.75, 4 at 2.85 and 4 at 3.26 Å) and 2 Rh at 3.26 Å", "Rh": "12 Nb (4 at 2.77, 4 at 2.85 and 4 at 3.26 Å) and 2 W at 3.26 Å"}, "lowest_mixture_of_other_formulas": [{"formula": "Nb15Rh", "space_group": "Pm-3m", "share_of_atoms": 0.714, "formation_energy_eV_per_atom": -0.09, "structure_is_by_analogy": true}, {"formula": "Nb8Rh", "space_group": "I4/mmm", "share_of_atoms": 0.161, "formation_energy_eV_per_atom": -0.157, "structure_is_from": "OQMD"}, {"formula": "NbW", "space_group": "Fd-3m", "share_of_atoms": 0.125, "formation_energy_eV_per_atom": -0.058, "structure_is_from": "OQMD"}], "energy_above_that_mixture_meV_per_atom": 13}, "notes_on_the_results": {"notes": ["No lower state came from starting with parallel or opposed spins."]}, "run_times": {"relaxation_and_ground_state": ["The learned potential PET-MAD, first guess at the structure, which DFT may not use (16 atoms): 12 s on 4 vCPUs (Intel Xeon).", "r²SCAN single point, 3 runs (16 atoms): from 14 s (144 k-points, light settings) to 22 s (32 k-points, spin-polarised) on 4 vCPUs (AMD EPYC), summing to 51 s.", "r²SCAN single point, 19 runs: from 8 s (16 atoms, 144 k-points, spin-polarised, light settings) to 28 s (32 atoms, 72 k-points, spin-polarised, light settings) on 16 vCPUs (AMD EPYC), summing to 4.3 min.", "r²SCAN relaxation, 2 runs (16 atoms): 16 s (144 k-points, 6 steps) and 43 s (800 k-points, 5 steps) on 16 vCPUs (AMD EPYC).", "r²SCAN single point with band energies (16 atoms, 180 k-points, bands at 140 k-points): 19 s on 16 vCPUs (AMD EPYC).", "r²SCAN single point with density of states (16 atoms, 90 k-points, 720-point k-mesh for the density of states): 12 s on 16 vCPUs (AMD EPYC).", "r²SCAN+SOC single point with density of states (16 atoms, 90 k-points, 720-point k-mesh for the density of states): 62 s on 16 vCPUs (AMD EPYC).", "Together these used 1.9 vCPU-hours."]}}